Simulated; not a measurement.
{"formula": "Y2O3", "space_group": "Ia-3", "property": "a dopant's or impurity's charge states, levels and formation energy", "of": {"defect": "Mo on Y's site", "site": ["Y", "8a", 0, 0, 0]}, "series": ["Guests on Y's site in Y2O3 (Ia-3)", "Mo on Y's site in different crystals"], "results": {"r²SCAN": {"method": {"name": "r²SCAN supercell at one k-point, searched from several starting structures in PBEsol, corrected for its size, and set against HSE06's band edges, with the energies of the states that are stable or nearly so from a larger supercell of 160 atoms", "program": "VASP 6.6.1 for the supercells and the alignment of the band edges, and our DFT code for the host's permittivities, gap in HSE06 and competing phases, with our own scripts for the search, the relaxations and the size correction", "known_error": "As it's run here, against 33 measured levels of 4d and 5d metals on a site (21 in Si or Ge), this method was 0.18 eV off on average, or 14% of the gap (35% at worst), and mostly too high, where guessing mid-gap is 26% off. Any that it didn't find in the gap (5) count as at its edge. That passed our mark. The tests of the method as it's run here weren't blind: the calculation, and our rules for which values count, were refined after results on those cases had been seen, though nothing was fitted to them. Formation energies were checked only for 8 interstitial 3d metals in Si, and were 0.43 eV (16%) from measured ones on average, and mostly too low.", "formation_energies": "They are VASP's, all lowered by 0.07 eV, which is our DFT code's difference from it on single points at a charge of +1, each with its own elements. That is because VASP's PAW files here are lighter."}, "values": {"host_band_gap_in_HSE06_eV": 5.65, "stable_charges": [3, 2, 1, 0, -1], "transition_levels": [{"charges": "+3/+2", "above_valence_band_eV": 2.08, "below_conduction_band_eV": 3.58}, {"charges": "+2/+1", "above_valence_band_eV": 2.77, "below_conduction_band_eV": 2.88}, {"charges": "+1/0", "above_valence_band_eV": 3.31, "below_conduction_band_eV": 2.34}, {"charges": "0/-1", "above_valence_band_eV": 5.43, "below_conduction_band_eV": 0.22}], "formation_energy_with_fermi_level_at_valence_band_top_eV": {"+3": -6.88, "+2": -4.8, "+1": -2.03, "0": 1.28, "-1": 6.71}, "formation_energy_with_fermi_level_in_mid_gap_eV": 0.8, "growth_for_these_energies": {"favours_the_defect": "most", "chemical_potentials_from_elements_at_0_K_eV": {"Mo": -0.27, "Y": -4.77}, "in_equilibrium_with": ["solid Y₄Mo₄O₁₁ from the Materials Project", "solid Y₅Mo₂O₁₂ from the Materials Project"]}, "unpaired_electrons": {"+3": 0, "+2": 1, "+1": 2, "0": 3, "-1": 2}, "capture_of_a_carrier": {"charge_before": 2, "captures": "electron", "zero_phonon_line_eV": 2.88, "relaxation_energy_eV": 0.95, "mean_phonon_energy_meV": 74, "huang_rhys_factor": 12.8, "classical_barrier_to_nonradiative_capture_eV": 0.98, "emission_peak_if_radiative_eV": 1.93, "emission_width_at_300_K_eV": 0.66}}, "bader_charges": {"method": "Bader's partition of r²SCAN's density in our DFT code, on VASP's structures and spins, in units of e. They are usually much smaller than formal charges.", "by_the_cell's_charge": {"+3": {"guest": 2.89, "atom_that_it_replaces": 2.22, "nearest_neighbours": [{"element": "O", "count": 6, "mean_charge": -1.27, "in_the_perfect_crystal": -1.47}]}, "+2": {"guest": 2.61, "atom_that_it_replaces": 2.22, "nearest_neighbours": [{"element": "O", "count": 6, "mean_charge": -1.33, "in_the_perfect_crystal": -1.47}]}, "+1": {"guest": 2.27, "atom_that_it_replaces": 2.22, "nearest_neighbours": [{"element": "O", "count": 6, "mean_charge": -1.38, "in_the_perfect_crystal": -1.47}]}, "0": {"guest": 1.87, "atom_that_it_replaces": 2.22, "nearest_neighbours": [{"element": "O", "count": 6, "mean_charge": -1.42, "in_the_perfect_crystal": -1.47}]}, "−1": {"guest": 1.46, "atom_that_it_replaces": 2.22, "nearest_neighbours": [{"element": "O", "count": 6, "mean_charge": -1.43, "in_the_perfect_crystal": -1.47}]}}}, "second_code": {"method": "Our DFT code repeated the stable states in r²SCAN as single points on VASP's structures and spins, with its own PAW files and its own energies of the elements. It then searched each for a lower electronic state, with the spin free and the atoms held. The structures, the band edges, any change in a larger supercell and any hydrogen-like estimate are taken from the first calculation, so those aren't checked.", "levels_above_valence_band": {"(+3/+2)": {"VASP_eV": 2.08, "dft_eV": 2.09, "difference_as_percent_of_the_gap": 0.3}, "(+2/+1)": {"VASP_eV": 2.77, "dft_eV": 2.77, "difference_as_percent_of_the_gap": 0.0}, "(+1/0)": {"VASP_eV": 3.31, "dft_eV": 3.31, "difference_as_percent_of_the_gap": 0.0}, "(0/−1)": {"VASP_eV": 5.43, "dft_eV": 5.44, "difference_as_percent_of_the_gap": 0.1}}, "formation_energy_from_the_elements_in_mid_gap": {"VASP_eV": 5.37, "dft_eV": 5.3, "difference_as_percent": -1.3}, "search_by_charge": {"+3": "It found no state more than 0.05 eV lower.", "+2": "It found no state more than 0.05 eV lower.", "+1": "It found no state more than 0.05 eV lower.", "0": "It found no state more than 0.05 eV lower.", "−1": "It found no state more than 0.05 eV lower."}}, "g0w0": {"method": "Our DFT code ran G₀W₀ from r²SCAN, without spin–orbit coupling, on the host's own cell, with a k-mesh of 2×2×2, and on the defect's closed shells, with the supercell's 80 sites and one k-point. A closed shell's quasiparticle gives the level with the atoms held, and our own code corrects that for the cell's size, taking its charge as a point. VASP's energy of the relaxation that follows is added where an electron leaves, and subtracted where one arrives. A level that takes several electrons at once is the mean of its steps. These levels weren't converged in the cell's size or checked against measurements, and a d or f level can depend strongly on the functional from which G₀W₀ starts.", "host's_gap_eV": 6.19, "levels": {"(+3/+2)": {"r²SCAN's_level_as_percent_of_HSE06's_gap": 37, "G₀W₀'s_level_above_its_valence_band_eV": 2.13, "as_percent_of_its_gap": 34, "steps": [{"from_charge": 3, "to_charge": 2, "G₀W₀'s_level_with_the_atoms_held_eV": 3.05, "r²SCAN's_relaxation_energy_eV": 0.91, "change_in_a_larger_supercell_eV": -0.02}]}}}}, "HSE06": {"method": {"name": "HSE06 supercell at one k-point, with the atoms relaxed from where r²SCAN left them after a search in PBEsol, and corrected for its size, with r²SCAN's changes of energy in a larger supercell of 160 atoms", "program": "Our DFT code, after the semilocal runs in VASP 6.6.1, with our own scripts for the search, the relaxations and the size correction", "known_error": "As it's run here, against 33 measured levels of 4d and 5d metals on a site (21 in Si or Ge), this method was 0.12 eV off on average, or 10% of the gap (32% at worst), and mostly too high, where guessing mid-gap is 26% off. Any that it didn't find in the gap (6) count as at its edge. That passed our mark. The tests of the method as it's run here weren't blind: the calculation, and our rules for which values count, were refined after results on those cases had been seen, though nothing was fitted to them."}, "values": {"host_band_gap_eV": 5.65, "stable_charges": [3, 2, 1, 0, -1], "transition_levels": [{"charges": "+3/+2", "above_valence_band_eV": 1.84, "below_conduction_band_eV": 3.82}, {"charges": "+2/+1", "above_valence_band_eV": 2.6, "below_conduction_band_eV": 3.06}, {"charges": "+1/0", "above_valence_band_eV": 3.23, "below_conduction_band_eV": 2.43}, {"charges": "0/-1", "above_valence_band_eV": 5.54, "below_conduction_band_eV": 0.12}]}}, "DD-RSH-CAM": {"method": {"name": "DD-RSH-CAM supercell at one k-point, with the atoms relaxed from where r²SCAN left them after a search in PBEsol, and corrected for its size, with r²SCAN's changes of energy in a larger supercell of 160 atoms", "program": "Our DFT code, after the semilocal runs in VASP 6.6.1, with our own scripts for the search, the relaxations and the size correction", "known_error": "As it's run here, against 31 measured levels of 4d and 5d metals on a site (21 in Si or Ge), this method was 0.17 eV off on average, or 13% of the gap (32% at worst), and mostly too high, where guessing mid-gap is 25% off. Any that it didn't find in the gap (6) count as at its edge. That passed our mark. It gave no value for 2 more. The tests of the method as it's run here weren't blind: the calculation, and our rules for which values count, were refined after results on those cases had been seen, though nothing was fitted to them."}, "values": {"host_band_gap_eV": 7.08, "stable_charges": [3, 2, 1, 0, -1], "transition_levels": [{"charges": "+3/+2", "above_valence_band_eV": 2.59, "below_conduction_band_eV": 4.49}, {"charges": "+2/+1", "above_valence_band_eV": 3.29, "below_conduction_band_eV": 3.79}, {"charges": "+1/0", "above_valence_band_eV": 4.01, "below_conduction_band_eV": 3.07}, {"charges": "0/-1", "above_valence_band_eV": 6.67, "below_conduction_band_eV": 0.41}], "capture_of_a_carrier": {"charge_before": 2, "captures": "electron", "zero_phonon_line_eV": 3.79, "relaxation_energy_eV": 1.19, "mean_phonon_energy_meV": 80, "huang_rhys_factor": 14.8, "classical_barrier_to_nonradiative_capture_eV": 1.42, "emission_peak_if_radiative_eV": 2.6, "emission_width_at_300_K_eV": 0.76}}}}, "formation_energy_from_the_elements_in_mid_gap": {"about": "The guest comes from its element at 0 K, and any atom that it replaces returns to its own, so no compound limits their chemical potentials. The Fermi level is in the middle of HSE06's gap, and each method has its own lowest charge there. The elements have r²SCAN's structures and magnetic orders in each method, but for weak moments and moves worth under 0.05 eV, and any change that r²SCAN found in a larger supercell is added in each. Unless it's noted otherwise, the r²SCAN and rev-vdW-DF2 values are VASP's, shifted by our DFT code's difference from it on single points in r²SCAN. The HSE06 value comes from the same code and supercells as its levels, with no dispersion forces. The rev-vdW-DF2 value comes from single points in VASP on r²SCAN's structures and spins, at each charge within 0.5 eV of the lowest in r²SCAN. HSE06's and rev-vdW-DF2's formation energies haven't been checked against measurements. The charge in mid-gap is +1 in r²SCAN, +1 in HSE06, +2 in rev-vdW-DF2. HSE06's value rests on elemental Mo and Y, and a hybrid is poorly suited to a metal with partly filled d bands.", "r²SCAN": {"program": "VASP, shifted towards our DFT code", "charge": 1, "energy_eV": 5.3}, "HSE06": {"program": "our DFT code", "charge": 1, "energy_eV": 5.22, "by_charge_with_fermi_level_at_valence_band_top_eV": {"+3": -2.04, "+2": -0.21, "+1": 2.39, "0": 5.62, "−1": 11.15}}, "rev-vdW-DF2": {"program": "VASP, shifted towards our DFT code", "charge": 2, "energy_eV": 5.49}, "agreement": {"on_the_sign": "they agree", "spread_eV": 0.27, "spread_as_percent_of_the_mean_size": 5}}, "explaining_quantities": {"about": "These are for the first supercell, and the charges that came out stable, except those whose energy is only an estimate. Each functional relaxes from the last one's structure, and stops once it's predicted to gain under 8 meV more (16 in r²SCAN, after its first step), so distances may be a few hundredths of an Å off its own minimum, or still the last one's. One k-point can split bonds that should be equal, by as much as 6% for a soft centre in a narrow gap, and so a splitting of that size doesn't show a real distortion. A guest's move off its site may be false too. Orbitals are Kohn–Sham ones at the supercell's one k-point, which misses the band edges, and count from that functional's own valence-band top with no correction for the cell's charge, so they aren't transition levels. The nearest atoms needn't all be bonded.", "host_band_edges_on_r²SCAN's_structure_with_the_mean_potentials_aligned": {"r²SCAN": {"valence_band_top_eV": 0.0, "conduction_band_bottom_eV": 4.67}, "HSE06": {"valence_band_top_eV": -0.74, "conduction_band_bottom_eV": 4.92}}, "host_static_permittivity_in_r²SCAN_principal_values": [12.8, 12.8, 12.8], "r²SCAN": {"moments_and_shares": "within VASP's atomic spheres", "nearest_atoms_of_the_replaced_atom_Å": {"O": [2.28, 2.28, 2.28, 2.28, 2.28, 2.28]}, "by_charge": {"+3": {"no_atom_moved_in_this_functional": true, "nearest_atoms_Å": {"O": [1.95, 1.95, 1.95, 1.96, 1.95, 1.96]}, "guest_off_its_site_Å": 0.0, "largest_move_of_a_host_atom_Å": 0.37, "the_cell's_moment_μB": 0, "highest_filled_orbital": {"eV": -0.13, "percent_on_the_guest": 0}, "lowest_empty_orbital": {"eV": 2.15, "percent_on_the_guest": 70}}, "+2": {"no_atom_moved_in_this_functional": true, "nearest_atoms_Å": {"O": [2.02, 2.02, 2.02, 2.02, 2.02, 2.02]}, "guest_off_its_site_Å": 0.0, "largest_move_of_a_host_atom_Å": 0.29, "the_cell's_moment_μB": 1, "moment_on_the_guest_μB": 0.84, "highest_filled_orbital": {"eV": 1.78, "percent_on_the_guest": 69}, "lowest_empty_orbital": {"eV": 2.58, "percent_on_the_guest": 74}}, "+1": {"nearest_atoms_Å": {"O": [2.08, 2.08, 2.08, 2.08, 2.12, 2.12]}, "guest_off_its_site_Å": 0.0, "largest_move_of_a_host_atom_Å": 0.22, "the_cell's_moment_μB": 2, "moment_on_the_guest_μB": 1.7, "highest_filled_orbital": {"eV": 2.29, "percent_on_the_guest": 74}, "lowest_empty_orbital": {"eV": 2.85, "percent_on_the_guest": 77}}, "0": {"no_atom_moved_in_this_functional": true, "nearest_atoms_Å": {"O": [2.19, 2.19, 2.19, 2.19, 2.19, 2.19]}, "guest_off_its_site_Å": 0.0, "largest_move_of_a_host_atom_Å": 0.1, "the_cell's_moment_μB": 3, "moment_on_the_guest_μB": 2.54, "highest_filled_orbital": {"eV": 2.61, "percent_on_the_guest": 77}, "lowest_empty_orbital": {"eV": 4.93, "percent_on_the_guest": 27}}, "-1": {"nearest_atoms_Å": {"O": [2.21, 2.21, 2.21, 2.28, 2.28, 2.29]}, "guest_off_its_site_Å": 0.18, "largest_move_of_a_host_atom_Å": 0.13, "the_cell's_moment_μB": 2, "moment_on_the_guest_μB": 2.13, "highest_filled_orbital": {"eV": 3.94, "percent_on_the_guest": 50}, "lowest_empty_orbital": {"eV": 4.97, "percent_on_the_guest": 2}}}}, "HSE06": {"moments_and_shares": "Hirshfeld's and Voronoi's, in our DFT code", "nearest_atoms_of_the_replaced_atom_Å": {"O": [2.28, 2.28, 2.28, 2.28, 2.28, 2.28]}, "by_charge": {"+3": {"nearest_atoms_Å": {"O": [1.93, 1.93, 1.93, 1.93, 1.93, 1.93]}, "guest_off_its_site_Å": 0.0, "largest_move_of_a_host_atom_Å": 0.39, "the_cell's_moment_μB": 0, "highest_filled_orbital": {"eV": -0.13, "percent_on_the_guest": 0}, "lowest_empty_orbital": {"eV": 3.38, "percent_on_the_guest": 60}}, "+2": {"nearest_atoms_Å": {"O": [2.0, 2.0, 2.0, 2.0, 2.0, 2.0]}, "guest_off_its_site_Å": 0.0, "largest_move_of_a_host_atom_Å": 0.3, "the_cell's_moment_μB": 1, "moment_on_the_guest_μB": 0.8, "highest_filled_orbital": {"eV": 1.71, "percent_on_the_guest": 57}, "lowest_empty_orbital": {"eV": 3.91, "percent_on_the_guest": 63}}, "+1": {"nearest_atoms_Å": {"O": [2.06, 2.06, 2.06, 2.06, 2.13, 2.13]}, "guest_off_its_site_Å": 0.0, "largest_move_of_a_host_atom_Å": 0.24, "the_cell's_moment_μB": 2, "moment_on_the_guest_μB": 1.64, "highest_filled_orbital": {"eV": 2.16, "percent_on_the_guest": 62}, "lowest_empty_orbital": {"eV": 4.27, "percent_on_the_guest": 66}}, "0": {"no_atom_moved_in_this_functional": true, "nearest_atoms_Å": {"O": [2.19, 2.19, 2.19, 2.19, 2.19, 2.19]}, "guest_off_its_site_Å": 0.0, "largest_move_of_a_host_atom_Å": 0.1, "the_cell's_moment_μB": 3, "moment_on_the_guest_μB": 2.49, "highest_filled_orbital": {"eV": 2.52, "percent_on_the_guest": 68}, "lowest_empty_orbital": {"eV": 5.96, "percent_on_the_guest": 1}}, "-1": {"nearest_atoms_Å": {"O": [2.21, 2.21, 2.21, 2.28, 2.28, 2.28]}, "guest_off_its_site_Å": 0.15, "largest_move_of_a_host_atom_Å": 0.12, "the_cell's_moment_μB": 2, "moment_on_the_guest_μB": 2.03, "highest_filled_orbital": {"eV": 4.58, "percent_on_the_guest": 40}, "lowest_empty_orbital": {"eV": 5.98, "percent_on_the_guest": 1}}}}, "DD-RSH-CAM": {"moments_and_shares": "Hirshfeld's and Voronoi's, in our DFT code", "nearest_atoms_of_the_replaced_atom_Å": {"O": [2.28, 2.28, 2.28, 2.28, 2.28, 2.28]}, "by_charge": {"+3": {"nearest_atoms_Å": {"O": [1.92, 1.92, 1.92, 1.92, 1.92, 1.92]}, "guest_off_its_site_Å": 0.0, "largest_move_of_a_host_atom_Å": 0.4, "the_cell's_moment_μB": 0, "highest_filled_orbital": {"eV": -0.13, "percent_on_the_guest": 0}, "lowest_empty_orbital": {"eV": 5.01, "percent_on_the_guest": 61}}, "+2": {"nearest_atoms_Å": {"O": [1.99, 1.99, 1.99, 1.99, 1.99, 1.99]}, "guest_off_its_site_Å": 0.0, "largest_move_of_a_host_atom_Å": 0.32, "the_cell's_moment_μB": 1, "moment_on_the_guest_μB": 0.81, "highest_filled_orbital": {"eV": 1.39, "percent_on_the_guest": 54}, "lowest_empty_orbital": {"eV": 5.52, "percent_on_the_guest": 64}}, "+1": {"nearest_atoms_Å": {"O": [2.05, 2.05, 2.05, 2.05, 2.12, 2.12]}, "guest_off_its_site_Å": 0.0, "largest_move_of_a_host_atom_Å": 0.25, "the_cell's_moment_μB": 2, "moment_on_the_guest_μB": 1.67, "highest_filled_orbital": {"eV": 1.98, "percent_on_the_guest": 61}, "lowest_empty_orbital": {"eV": 6.04, "percent_on_the_guest": 66}}, "0": {"no_atom_moved_in_this_functional": true, "nearest_atoms_Å": {"O": [2.18, 2.18, 2.19, 2.18, 2.19, 2.19]}, "guest_off_its_site_Å": 0.0, "largest_move_of_a_host_atom_Å": 0.1, "the_cell's_moment_μB": 3, "moment_on_the_guest_μB": 2.54, "highest_filled_orbital": {"eV": 2.31, "percent_on_the_guest": 67}, "lowest_empty_orbital": {"eV": 7.42, "percent_on_the_guest": 1}}, "-1": {"nearest_atoms_Å": {"O": [2.19, 2.19, 2.19, 2.23, 2.23, 2.23]}, "guest_off_its_site_Å": 0.11, "largest_move_of_a_host_atom_Å": 0.16, "the_cell's_moment_μB": 2, "moment_on_the_guest_μB": 2.4, "highest_filled_orbital": {"eV": 5.12, "percent_on_the_guest": 12}, "lowest_empty_orbital": {"eV": 7.42, "percent_on_the_guest": 1}}}}}, "structure": {"host": {"relaxed_in": "r²SCAN", "relaxed_by": "our DFT code", "cell": {"a": 10.609}, "sites": [["Y", "8a", 0, 0, 0], ["Y", "24d", 0.2826, 0, 0.25], ["O", "48e", 0.0983, 0.1408, 0.6299]], "starting_structure": "a measured one from the Crystallography Open Database"}, "defect_in_r²SCAN": {"supercell_vectors_Å": [[0.0, 0.0, -10.609], [0.0, 10.609, 0.0], [10.609, 0.0, 0.0]], "the_16_nearest_atoms_from_the_guest_by_charge_Å": {"+3": [["O", -1.24, 0.75, -1.31], ["O", -0.75, 1.31, 1.24], ["O", 1.31, 1.24, -0.75], ["O", 1.24, -0.76, 1.3], ["O", -1.3, -1.24, 0.76], ["O", 0.77, -1.31, -1.24], ["Y", -2.29, -0.02, 2.67], ["Y", -2.67, 2.29, 0.01], ["Y", 0.02, -2.67, 2.29], ["Y", 2.3, 0.01, -2.67], ["Y", 2.67, -2.3, -0.02], ["Y", -0.01, 2.67, -2.3], ["Y", -2.68, -3.02, -0.07], ["Y", -3.01, -0.07, -2.68], ["Y", 0.07, 2.68, 3.02], ["Y", -0.06, -2.68, -3.02]], "+2": [["O", -0.84, 1.33, 1.26], ["O", -1.26, 0.84, -1.33], ["O", 1.33, 1.26, -0.84], ["O", 1.26, -0.84, 1.33], ["O", -1.33, -1.26, 0.84], ["O", 0.84, -1.33, -1.26], ["Y", 2.28, 0.02, -2.65], ["Y", -2.28, -0.02, 2.65], ["Y", -2.65, 2.28, 0.02], ["Y", 2.65, -2.28, -0.02], ["Y", 0.02, -2.65, 2.28], ["Y", -0.02, 2.65, -2.28], ["Y", 3.0, 0.05, 2.66], ["Y", 2.66, 3.0, 0.05], ["Y", 0.05, 2.66, 3.0], ["Y", -3.0, -0.05, -2.66]], "+1": [["O", 1.31, -0.89, 1.35], ["O", 1.38, 1.28, -0.88], ["O", -1.31, 0.89, -1.35], ["O", -1.38, -1.28, 0.88], ["O", -0.93, 1.39, 1.3], ["O", 0.92, -1.39, -1.31], ["Y", -0.03, 2.62, -2.26], ["Y", 0.02, -2.62, 2.26], ["Y", 2.27, 0.01, -2.64], ["Y", -2.28, -0.01, 2.64], ["Y", 2.64, -2.29, -0.03], ["Y", -2.64, 2.28, 0.02], ["Y", 0.02, 2.64, 2.99], ["Y", -0.02, -2.65, -2.99], ["Y", 2.65, 2.99, 0.03], ["Y", 2.99, 0.03, 2.65]], "0": [["O", -0.97, 1.43, 1.34], ["O", 1.34, -0.97, 1.43], ["O", 1.43, 1.34, -0.97], ["O", 0.97, -1.43, -1.34], ["O", -1.34, 0.97, -1.43], ["O", -1.43, -1.34, 0.97], ["Y", -2.27, -0.01, 2.62], ["Y", -2.62, 2.27, 0.01], ["Y", 0.01, -2.62, 2.27], ["Y", -0.01, 2.62, -2.27], ["Y", 2.27, 0.01, -2.62], ["Y", 2.62, -2.27, -0.01], ["Y", 2.98, 0.02, 2.64], ["Y", -2.98, -0.02, -2.64], ["Y", 2.64, 2.98, 0.02], ["Y", -2.64, -2.98, -0.02]], "-1": [["O", 1.26, -1.18, 1.38], ["O", -1.18, 1.38, 1.26], ["O", 1.38, 1.26, -1.18], ["O", 0.92, -1.52, -1.43], ["O", -1.43, 0.92, -1.52], ["O", -1.53, -1.43, 0.92], ["Y", 2.53, -2.38, -0.11], ["Y", -0.11, 2.53, -2.38], ["Y", -2.38, -0.11, 2.53], ["Y", 2.19, -0.1, -2.74], ["Y", -0.1, -2.73, 2.19], ["Y", -2.74, 2.19, -0.1], ["Y", 2.83, -0.03, 2.47], ["Y", 2.47, 2.83, -0.03], ["Y", -0.03, 2.47, 2.83], ["Y", -0.1, -2.73, -3.06]]}}}, "notes": {"on all the methods": ["Charges from +3 to −1 were calculated, in a supercell of 80 atoms whose images lie 10.6 Å apart. There, at one mean-value k-point, away from Γ, VASP relaxed 94 defect structures with PBEsol, and then, with r²SCAN, the best at each charge that the defect held. A relaxation stops, often at its first step in the second functional, once it is predicted to gain under 4 meV more in the first or 8 meV in the second (16 after its first step), and that gain is counted. One that runs out of steps may have up to 50 meV left. The size correction (after Kumagai and Oba) uses a static permittivity of 12.8. Of the structures in PBEsol, 28 began from random distortions on the reported site, at charges of +3, +2, +1, 0 and −1. Where PBEsol left other forms near the best there, the lowest few were relaxed in r²SCAN too. That stage found no clearly lower state that is counted. Each of two sites of Y had its own search through the charges. The numbers here are for the site Y1, on which the defect costs least in r²SCAN, to within 0.05 eV, at a charge of 0.", "The levels on the other site are only for information, and are from r²SCAN's energies in the first supercell, counted from HSE06's valence-band top. On Y2 it costs 0.05 eV less in mid-gap, and has (+3/+2) at 2.27 eV; (+2/+1) at 2.90 eV; (+1/0) at 3.74 eV; (0/−1) at 4.97 eV; (−1/−2) at 5.15 eV.", "Only the nearest neighbours are listed, so longer bonds may be left out.", "An element's sites are numbered in the order in which the structure lists them.", "Every value leaves out spin–orbit coupling, which in r²SCAN hardly changes the host's gap.", "The host was relaxed with its symmetry kept. On a coarser k-mesh that both codes took, VASP's gap with the supercell's PAW files differs from our DFT code's in HSE06 by −0.007 eV (−0.1%), and in DD-RSH-CAM by −0.018 eV (−0.3%).", "DD-RSH-CAM's share of exact exchange comes from the electronic permittivity in r²SCAN, and wasn't made self-consistent. Fitted to the screening in the random-phase approximation on r²SCAN's bands, its inverse range is 1.37 Å⁻¹.", "The search can still miss a lower structure. In 91 settled defects of a random sample, twelve further random starting structures at each charge that they held lowered the least energy at some Fermi level by over 0.1 eV in 11, in r²SCAN's first supercell. The median of those falls was 0.4 eV (17% of the gap), and the largest 1.9 eV. Counting unstable charges too, 27 of 424 states fell by over 0.1 eV. This record's values include no such further random structures.", "To scale any error here, 0.1 eV is 1.8% of this crystal's gap in HSE06. The tests and other runs of ours that the methods' notes cite mostly used earlier builds of the programs."], "on r²SCAN": ["Aligned by the mean electrostatic potential, HSE06's valence-band top lies 0.74 eV below r²SCAN's, and its conduction-band bottom 0.24 eV above r²SCAN's, whose gap is 4.67 eV with the supercell's settings. Unless it is said below, a deep level stays put while those edges move, so its depth changes by that edge's shift.", "With r²SCAN, VASP also relaxed the states that are stable or nearly so in a larger supercell, of 160 atoms whose images lie 15.0 Å apart, and corrected them likewise. That changed their energies by +0.02 eV at +3, 0.00 eV at +2, −0.01 eV at +1, 0.00 eV at 0 and +0.02 eV at −1. The results include those changes, while the structures and the relaxation that follows a capture are the first cell's. Any other charge takes the change of the nearest one that was repeated. Counting from the valence-band top, the first cell alone gave (+3/+2) at 2.10 eV; (+2/+1) at 2.78 eV; (+1/0) at 3.30 eV; (0/−1) at 5.41 eV.", "At a charge of +3, it has 6 O at 1.95 Å, where Y had 6 O at 2.28 Å. At a charge of +2, with one unpaired electron and 88% of the atoms' spin on one Mo, it has 6 O at 2.02 Å, where Y had 6 O at 2.28 Å. At a charge of +1, with two unpaired electrons and 90% of the atoms' spin on one Mo, it has 6 O at 2.08 to 2.12 Å, where Y had 6 O at 2.28 Å. At a charge of 0, with three unpaired electrons and 91% of the atoms' spin on one Mo, it has 6 O at 2.19 Å, where Y had 6 O at 2.28 Å. At a charge of −1, with two unpaired electrons and 87% of the atoms' spin on one Mo, it has 6 O at 2.21 to 2.29 Å, where Y had 6 O at 2.28 Å.", "At a charge of +2 the defect can capture an electron from the conduction-band bottom, which frees 2.88 eV. Of that relaxation, 0.34 eV is the correction for the cell's size, mostly for the ions' polarisation beyond it. The motion and its forces are only those within the cell. By the forces that set off that motion, the phonons' mean energy is 74 meV, and so the Huang–Rhys factor is 13. That makes the band 0.63 eV wide at half its height in the cold, and 0.66 eV at 300 K. The two states' parabolas cross 0.98 eV up, which is the classical barrier to capture without light. Any error in HSE06's gap passes into these energies. Stiff modes rule the phonons' mean energy, so the Huang–Rhys factor is a lower bound. This isn't the light of a transition within Mo's own d or f shells, which wasn't calculated. The electron is taken from its band's edge, though by this method it first traps itself in this crystal, by perhaps 0.41 eV, which would lower the zero-phonon line by as much. In our tests of an earlier version of this method in GaN, emission peaks were 0.15 to 0.9 eV too low, or 4 to 26% of its gap.", "Where Mo has a partly filled d or f shell, its levels are less sure, since r²SCAN misplaces such a shell.", "O₂ is taken as no richer than at 1000 K and 1 bar, and all else is at 0 K. With the Fermi level less than 2.40 eV above the valence-band top its energy is below zero, so it would form until it had pushed the Fermi level back.", "The level (0/−1) lies inside r²SCAN's own conduction band, and would leave the gap if it moved with that edge to HSE06's. By this method, the last electron at a charge of −1 is bound hardly more deeply, if at all, than one that traps itself in the perfect crystal, which gains perhaps 0.41 eV with its self-interaction avoided. So it may belong or pass to the host, and that charge may not be stable. HSE06 often makes so wide a gap too narrow, by a few tenths of an eV or, in the widest, by over 2 eV, so levels may lie further from one edge or both than is given, and one just inside the true gap may be missed. The edges' error also passes into the formation energies of charged states, and of those with a shallow or localised carrier.", "The chemical potentials rest on energies at 0 K in r²SCAN, by our DFT code, of the elements, the host and any competing phases, each relaxed within its symmetry and searched for lower magnetic states in small cells. Those phases were picked from lists of known and predicted crystals by earlier calculations and learned potentials' estimates, so one may have been missed. Unmeasured cells that seem to be only the host with a little of the guest weren't counted."], "on HSE06": ["Our DFT code then relaxed the perfect cell and five of the defect's structures in HSE06, on the same lattice. The perfect cell's atoms hardly moved. The valence-band top and the gap of 5.65 eV are HSE06's by our DFT code for the crystal's own cell, whose atoms were relaxed likewise, but on a k-mesh and with its symmetry kept. That hardly changed the gap.", "At each structure's end our DFT code searched for a lower electronic state, with the net spin free. The atoms were held in that search, so it can miss a state that is lower only once they have moved. For the states that count it found none more than 0.03 eV lower.", "With r²SCAN, VASP also relaxed the states that are stable or nearly so in a larger supercell, of 160 atoms whose images lie 15.0 Å apart, and corrected them likewise. That changed their energies by +0.02 eV at +3, 0.00 eV at +2, −0.01 eV at +1, 0.00 eV at 0 and +0.02 eV at −1. HSE06 wasn't run in that cell, and its energies at those charges are given the same changes. Any other charge takes the change of the nearest one that was repeated.", "Counting from the valence-band top, the study from r²SCAN's energies, in the same gap, has (+3/+2) at 2.08 eV; (+2/+1) at 2.77 eV; (+1/0) at 3.31 eV; (0/−1) at 5.43 eV.", "At a charge of +2, with one unpaired electron and 80% of the atoms' spin on one Mo, it has 6 O at 2.00 Å, where Y had 6 O at 2.28 Å. At a charge of +1, with two unpaired electrons and 82% of the atoms' spin on one Mo, it has 6 O at 2.06 to 2.13 Å, where Y had 6 O at 2.28 Å. At a charge of 0, with three unpaired electrons and 83% of the atoms' spin on one Mo, it has 6 O at 2.19 Å, where Y had 6 O at 2.28 Å. At a charge of −1, with two unpaired electrons and 77% of the atoms' spin on one Mo, it has 6 O at 2.21 to 2.28 Å, where Y had 6 O at 2.28 Å.", "The defect's own relaxation in HSE06 gained 0.04 eV at +3, 0.02 eV at +2, 0.03 eV at +1, 0.00 eV at 0 and 0.01 eV at −1.", "Of that relaxation, 0.33 eV is the correction for the cell's size, mostly for the ions' polarisation beyond it. The motion and its forces are only those within the cell. By the forces that set off that motion, the phonons' mean energy is 77 meV, and so the Huang–Rhys factor is 15. That makes the band 0.69 eV wide at half its height in the cold, and 0.73 eV at 300 K. The two states' parabolas cross 0.83 eV up, which is the classical barrier to capture without light. Any error in HSE06's gap passes into these energies. Stiff modes rule the phonons' mean energy, so the Huang–Rhys factor is a lower bound. This isn't the light of a transition within Mo's own d or f shells, which wasn't calculated. This hybrid's light, as it's calculated here, wasn't checked against measurement.", "Where Mo has a partly filled d or f shell, its levels are less sure, since its starting structures and spins come from semilocal functionals, and a hybrid too can misplace such a shell.", "In the study in r²SCAN, the last electron at a charge of −1 is bound hardly more deeply, if at all, than one that traps itself in the perfect crystal, which gains perhaps 0.41 eV with its self-interaction avoided. So it may belong or pass to the host, and that charge may not be stable. HSE06 often makes so wide a gap too narrow, by a few tenths of an eV or, in the widest, by over 2 eV, so levels may lie further from one edge or both than is given, and one just inside the true gap may be missed."], "on DD-RSH-CAM": ["Our DFT code then relaxed the perfect cell and five of the defect's structures in DD-RSH-CAM, on the same lattice. The perfect cell's atoms moved by up to 0.01 Å, which gained 0.03 eV, and the defect's structures were given the same moves beforehand. The valence-band top and the gap of 7.08 eV are DD-RSH-CAM's by our DFT code for the crystal's own cell, whose atoms were relaxed likewise, but on a k-mesh and with its symmetry kept. That hardly changed the gap. DD-RSH-CAM's share of exact exchange falls from 100% at short range to 27% at long range, which is the inverse of the crystal's electronic permittivity, and is half way between at 0.3 Å.", "At each structure's end our DFT code searched for a lower electronic state, with the net spin free. The atoms were held in that search, so it can miss a state that is lower only once they have moved. For the states that count it found none more than 0.03 eV lower.", "With r²SCAN, VASP also relaxed the states that are stable or nearly so in a larger supercell, of 160 atoms whose images lie 15.0 Å apart, and corrected them likewise. That changed their energies by +0.02 eV at +3, 0.00 eV at +2, −0.01 eV at +1, 0.00 eV at 0 and +0.02 eV at −1. DD-RSH-CAM wasn't run in that cell, and its energies at those charges are given the same changes. Any other charge takes the change of the nearest one that was repeated.", "As the Fermi level rises through the gap, the defect's charge goes from +3 to +2, then +1, then 0, then −1. (+3/+2) lies 2.59 eV above the valence-band top and 4.49 eV below the conduction-band bottom. (+2/+1) lies 3.29 eV above the valence-band top and 3.79 eV below the conduction-band bottom. (+1/0) lies 4.01 eV above the valence-band top and 3.07 eV below the conduction-band bottom. (0/−1) lies 6.67 eV above the valence-band top and 0.41 eV below the conduction-band bottom.", "Counting from the valence-band top, the study from r²SCAN's energies, in HSE06's gap of 5.7 eV, has (+3/+2) at 2.08 eV; (+2/+1) at 2.77 eV; (+1/0) at 3.31 eV; (0/−1) at 5.43 eV. That puts (+3/+2) 3.58 eV, (+2/+1) 2.88 eV, (+1/0) 2.35 eV and (0/−1) 0.22 eV below HSE06's conduction-band bottom.", "At a charge of +3, it has 6 O at 1.92 Å, where Y had 6 O at 2.28 Å. At a charge of +2, with one unpaired electron and 81% of the atoms' spin on one Mo, it has 6 O at 1.99 Å, where Y had 6 O at 2.28 Å. At a charge of +1, with two unpaired electrons and 84% of the atoms' spin on one Mo, it has 6 O at 2.05 to 2.12 Å, where Y had 6 O at 2.28 Å. At a charge of 0, with three unpaired electrons and 85% of the atoms' spin on one Mo, it has 6 O at 2.19 Å, where Y had 6 O at 2.28 Å. At a charge of −1, with two unpaired electrons and 71% of the atoms' spin on one Mo, it has 6 O at 2.19 to 2.23 Å, where Y had 6 O at 2.28 Å.", "The defect's own relaxation in DD-RSH-CAM gained 0.14 eV at +3, 0.07 eV at +2, 0.05 eV at +1, 0.00 eV at 0 and 0.05 eV at −1.", "At a charge of +2 the defect can capture an electron from the conduction-band bottom, which frees 3.79 eV. The atoms then move, by 1.3 amu^½ Å in mass-weighted distance, and give 1.19 eV to phonons, so the emission peaks at 2.60 eV. Of that relaxation, 0.36 eV is the correction for the cell's size, mostly for the ions' polarisation beyond it. The motion and its forces are only those within the cell. By the forces that set off that motion, the phonons' mean energy is 80 meV, and so the Huang–Rhys factor is 15. That makes the band 0.73 eV wide at half its height in the cold, and 0.76 eV at 300 K. The two states' parabolas cross 1.4 eV up, which is the classical barrier to capture without light. Any error in DD-RSH-CAM's gap passes into these energies. Stiff modes rule the phonons' mean energy, so the Huang–Rhys factor is a lower bound. This isn't the light of a transition within Mo's own d or f shells, which wasn't calculated. This hybrid's light, as it's calculated here, wasn't checked against measurement.", "Where Mo has a partly filled d or f shell, its levels are less sure, since its starting structures and spins come from semilocal functionals, and a hybrid too can misplace such a shell.", "In the study in r²SCAN, the last electron at a charge of −1 is bound hardly more deeply, if at all, than one that traps itself in the perfect crystal, which gains perhaps 0.41 eV with its self-interaction avoided. So it may belong or pass to the host, and that charge may not be stable. In our tests on oxides of Zn, Cd or main-group metals, DD-RSH-CAM's gap was usually wider than the measured one, in nine of them by 0.7 eV on average. So this gap may be too wide, and levels may lie nearer one edge or both than is given."]}, "run_times": ["HSE06 single point, with a search for lower states, in our DFT code, 2 runs (80 atoms): 388 to 2,452 s each on 8 vCPUs (AMD EPYC).", "HSE06 relaxation, with a search for lower states, in our DFT code, 6 runs (80 atoms): 232 to 4,214 s each on 8 vCPUs (AMD EPYC, Intel Xeon).", "HSE06 band edges of the host in our DFT code (40 atoms): 54 s on 16 vCPUs (AMD EPYC).", "HSE06 relaxation of the host's own cell in our DFT code (40 atoms): 318 s on 8 vCPUs (Intel Xeon).", "HSE06 band edges of the host in our DFT code (40 atoms): 151 s on 8 vCPUs (Intel Xeon).", "DD-RSH-CAM single point, with a search for lower states, in our DFT code, 2 runs (80 atoms): 528 to 5,119 s each on 8 vCPUs (AMD EPYC, Intel Xeon).", "DD-RSH-CAM relaxation, with a search for lower states, in our DFT code, 6 runs (80 atoms): 414 to 9,298 s each on 8 vCPUs (AMD EPYC, Intel Xeon).", "DD-RSH-CAM band edges of the host in our DFT code (40 atoms): 93 s on 16 vCPUs (AMD EPYC).", "DD-RSH-CAM relaxation of the host's own cell in our DFT code (40 atoms): 278 s on 8 vCPUs (AMD EPYC).", "DD-RSH-CAM band edges of the host in our DFT code (40 atoms): 675 s on 8 vCPUs (Intel Xeon).", "HSE06 single point of a reference in our DFT code, 2 runs (1 to 2 atoms): 21 to 32 s each on 8 vCPUs (AMD EPYC).", "r²SCAN single point, with a search for lower states, in our DFT code, 6 runs (80 atoms): 51 to 220 s each on 8 vCPUs (AMD EPYC, Intel Xeon).", "r²SCAN single point of a reference in our DFT code, 2 runs (1 to 2 atoms): 4 to 11 s each on 8 vCPUs (AMD EPYC, Intel Xeon).", "G₀W₀ of the host in our DFT code (40 atoms): 73 s on 16 vCPUs (Intel Xeon).", "G₀W₀ of a doped supercell in our DFT code (80 atoms): 129 s on 16 vCPUs (Intel Xeon)."]}